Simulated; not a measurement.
{"formula": "Sr17Ta10S42", "space_group": "P1", "property": "Bader charges", "method": {"name": "r²SCAN+rVV10, with Bader's analysis of the density", "program": "our DFT code", "known_error": "In our tests on over 100 crystals, our DFT code's and VASP's mean charges of an element differed by 0.01 e in the median, and by about 0.3 e at most, in perchlorates, where our DFT code's match a calculation with all the electrons."}, "notes": ["Sites are numbered by element in the order of the structure's list, and are given only where an element's atoms differ by 0.05 e or more.", "A Bader charge is not an oxidation state: in a salt it's usually smaller, and in an alloy it also counts how the atoms share the space.", "Our own script averages the atoms' charges, and gives any maximum of the density on a bond between two like atoms of a non-metal or metalloid to those atoms.", "The values leave out spin–orbit coupling.", "The remaining notes are on the crystal's structure and ground state.", "The gap in r²SCAN+rVV10 is typically 20 to 30% too narrow, by our tests."], "caution": "The crystal's structure or ground state is in some doubt; see the notes after the results.", "structure": {"cell": {"a": 12.161, "b": 12.186, "c": 12.195, "alpha": 96.4, "beta": 95.9, "gamma": 96.54}, "sites": [["Sr", "1a", 0, 0, 0], ["Sr", "1a", 0.0065, 0.8669, 0.633], ["Sr", "1a", 0.2073, 0.9727, 0.3566], ["Sr", "1a", 0.2239, 0.632, 0.1481], ["Sr", "1a", 0.241, 0.4985, 0.773], ["Sr", "1a", 0.3277, 0.3421, 0.3439], ["Sr", "1a", 0.347, 0.2158, 0.9858], ["Sr", "1a", 0.3711, 0.863, 0.7769], ["Sr", "1a", 0.5412, 0.3142, 0.6705], ["Sr", "1a", 0.5677, 0.9628, 0.4809], ["Sr", "1a", 0.5809, 0.8436, 0.1211], ["Sr", "1a", 0.6706, 0.5312, 0.304], ["Sr", "1a", 0.6837, 0.6832, 0.6855], ["Sr", "1a", 0.7074, 0.2026, 0.1061], ["Sr", "1a", 0.8679, 0.6361, 0.0129], ["Sr", "1a", 0.9017, 0.168, 0.4455], ["Sr", "1a", 0.9135, 0.317, 0.8233], ["Ta", "1a", 0.0134, 0.3093, 0.1262], ["Ta", "1a", 0.1796, 0.1459, 0.6261], ["Ta", "1a", 0.295, 0.9278, 0.0701], ["Ta", "1a", 0.345, 0.6438, 0.4535], ["Ta", "1a", 0.4828, 0.1177, 0.26], ["Ta", "1a", 0.5145, 0.4853, 0.9497], ["Ta", "1a", 0.6781, 0.9868, 0.7848], ["Ta", "1a", 0.8087, 0.4335, 0.5593], ["Ta", "1a", 0.8488, 0.8089, 0.286], ["Ta", "1a", 0.9858, 0.6147, 0.7539], ["S", "1a", 0.0079, 0.431, 0.6458], ["S", "1a", 0.01, 0.1197, 0.687], ["S", "1a", 0.0658, 0.5515, 0.9206], ["S", "1a", 0.0962, 0.2444, 0.9768], ["S", "1a", 0.1298, 0.8494, 0.1283], ["S", "1a", 0.1296, 0.4319, 0.2478], ["S", "1a", 0.154, 0.7056, 0.7126], ["S", "1a", 0.1529, 0.2035, 0.456], ["S", "1a", 0.1972, 0.7249, 0.3917], ["S", "1a", 0.2191, 0.9887, 0.9075], ["S", "1a", 0.2393, 0.9754, 0.6028], ["S", "1a", 0.2762, 0.1185, 0.1863], ["S", "1a", 0.295, 0.4924, 0.5378], ["S", "1a", 0.3063, 0.2669, 0.7442], ["S", "1a", 0.3431, 0.4621, 0.0084], ["S", "1a", 0.3548, 0.7642, 0.994], ["S", "1a", 0.4092, 0.9102, 0.2616], ["S", "1a", 0.4226, 0.5792, 0.2996], ["S", "1a", 0.4446, 0.1594, 0.4433], ["S", "1a", 0.47, 0.7657, 0.5759], ["S", "1a", 0.4875, 0.0432, 0.0505], ["S", "1a", 0.4906, 0.5483, 0.7823], ["S", "1a", 0.5217, 0.3008, 0.215], ["S", "1a", 0.5273, 0.0637, 0.7188], ["S", "1a", 0.5754, 0.3156, 0.9233], ["S", "1a", 0.6129, 0.8395, 0.8682], ["S", "1a", 0.6229, 0.4768, 0.5247], ["S", "1a", 0.6342, 0.6052, 0.0752], ["S", "1a", 0.6667, 0.0751, 0.2971], ["S", "1a", 0.6783, 0.7819, 0.3482], ["S", "1a", 0.7608, 0.9228, 0.6354], ["S", "1a", 0.7581, 0.2525, 0.6109], ["S", "1a", 0.794, 0.5087, 0.7843], ["S", "1a", 0.8024, 0.1068, 0.906], ["S", "1a", 0.8263, 0.8683, 0.1149], ["S", "1a", 0.8365, 0.3827, 0.3802], ["S", "1a", 0.8638, 0.3921, 0.063], ["S", "1a", 0.8802, 0.6376, 0.5688], ["S", "1a", 0.9097, 0.6426, 0.2624], ["S", "1a", 0.9212, 0.7811, 0.837], ["S", "1a", 0.9449, 0.1553, 0.1999], ["S", "1a", 0.9681, 0.936, 0.4072]], "relaxed_in": "r²SCAN+rVV10", "starting_structure": "a calculated one from the Materials Project"}, "values": {"mean_charges_e": {"Sr": 1.56, "Ta": 2.14, "S": -1.14}, "charges_of_unlike_sites_e": {"Ta1": 2.09, "Ta2": 2.09, "Ta3": 2.2, "Ta4": 2.11, "Ta5": 2.21, "Ta6": 2.09, "Ta7": 2.1, "Ta8": 2.2, "Ta9": 2.09, "Ta10": 2.22, "S1": -1.16, "S2": -1.09, "S3": -1.22, "S4": -1.12, "S5": -1.15, "S6": -1.06, "S7": -1.13, "S8": -1.09, "S9": -1.03, "S10": -1.14, "S11": -1.12, "S12": -1.25, "S13": -1.07, "S14": -1.16, "S15": -1.1, "S16": -1.13, "S17": -1.25, "S18": -1.13, "S19": -1.16, "S20": -1.19, "S21": -1.26, "S22": -1.09, "S23": -1.19, "S24": -1.1, "S25": -1.11, "S26": -1.09, "S27": -1.19, "S28": -1.16, "S29": -1.18, "S30": -1.12, "S31": -1.11, "S32": -1.2, "S33": -1.29, "S34": -1.16, "S35": -1.13, "S36": -1.03, "S37": -1.13, "S38": -1.16, "S39": -0.99, "S40": -1.23, "S41": -1.12, "S42": -1.18}, "mean_basin_volumes_Å3": {"Sr": 18.9, "Ta": 13.3, "S": 31.3}}, "ground_state": {"method": "r²SCAN+rVV10", "program": "our DFT code", "energy_above_hull_meV_per_atom": 6, "magnetic_order": "none"}, "notes_on_the_results": {"notes": ["The remaining notes are on the crystal's structure and ground state.", "The crystal lies 6 meV per atom above another structure of this formula, one from the Materials Project in space group P1 too but with its atoms arranged differently."]}, "run_times": {"this_property": ["Our DFT code, r²SCAN+rVV10 single point with Bader charges (69 atoms, 3×3×3 k-mesh): 3.2 min on 16 vCPUs (Intel Xeon)."]}}